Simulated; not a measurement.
{"step": "Ti(CH3)Cl2* → Ti(CH3)Cl* + Cl*", "face": "Al₃Ti(110)", "about": "Part of a network of reactions for the thermal atomic layer deposition of Al3Ti on itself. The slab was cut from the crystal at rev-vdW-DF2's lattice (a = 3.833, c = 8.610 Å), and is 8.1 Å thick, with its lowest 57% of atoms held and Al outermost. In rev-vdW-DF2 it had the lowest surface energy of 23 endings of 9 low-index faces that aren't polar, each in its smallest cell, at chemical potentials midway between those of the film's equilibria with its two neighbouring solids. In rev-vdW-DF2's tests of this slab with Cl, CO and an adatom, a finer k-mesh than the energies' moved an energy of adsorption by up to 0.03 eV (1.9%), a wider cell (where the site was the same) by 0.007 eV (0.5%), and more held layers by 0.07 eV (4.5%), where the percentages are of those energies' mean size.", "method": "Plane-wave PAW DFT in our DFT code. rev-vdW-DF2 made the structures and vibrations, from starts that learned potentials proposed, and r²SCAN+rVV10, optB88-vdW and RPBE are single points on those structures. optB88-vdW is close kin to rev-vdW-DF2, so their agreement shows little, and RPBE has no dispersion, so it binds large fragments too weakly. A star marks what is adsorbed. Each fragment is alone in its cell on a clean face, where a film that grows is crowded and rough. Energies are electronic, with no zero-point energy unless they say so. The slab is Al66Ti18, with its lowest 48 atoms held, in a cell of 1.40 nm² by 25 Å, with a dipole correction. Its k-mesh is 2×2 shifted for structures and 3×3 shifted for energies, which are extrapolated from a Gaussian smearing of 0.2 eV. Each energy had a search for lower electronic states. rev-vdW-DF2's also tested for a magnet, and the other methods have spin only where it found one. Wavenumbers are with the slab held still, so by the reduced mass the stretch of a bond to one of its atoms is too low, by up to about half where that atom is much the lighter. Reactants and products are each at their lowest found, and apart, from runs that aren't among those timed here. Atoms count as bonded within 1.22 times the sum of their covalent radii plus 0.1 Å, and hollows of different stacking aren't told apart.", "search": "The learned potential PET-MAD began 18 scans and 40 guesses with the bonds half made, and refined the lowest, which it also tried at 24 other places. Another learned potential climbed from 32 copies of the lowest tops. DFT tried 2 of the lowest paths, and a lower one may exist. Moves between sites and conformers are taken to be faster than the step. One calculator jumped between all these structures, which is the likely cause of any warning on its trajectory's energy.", "known_errors": ["Against 15 barriers of small molecules on Ru, Rh, Ir and NiAl, derived from measurements (three are those of functionals that match molecular beams, one of them RPBE), the mean absolute error was 0.41 eV (46% of the mean size) in rev-vdW-DF2, 0.50 (55%) in r²SCAN+rVV10, 0.35 (39%) in optB88-vdW and 0.16 (18%) in RPBE. On average rev-vdW-DF2 put the 7 from the gas 0.56 eV (77%) too low, the 5 splittings on the surface 0.29 eV (31%) too low and the 3 recombinations 0.28 eV (22%) too high. In rev-vdW-DF2, 29 differences between them of over 0.2 eV (0.87 on average) were 58% off, and 86% had the right sign. So rev-vdW-DF2 missed our pass mark (0.2 eV and 25%, with differences under 50% off and 85% right in sign). RPBE met it. Trends between faces are barely tested. No measured case had a halogen, a precursor or a large ligand, or was on Mo or a silicide.", "In all 26 whole reactions that were checked against tabulated enthalpies (of metal halides, carbonyls and RuO₄), all four methods put the way from the gaseous precursor to the film too far uphill, by a mean 1.6 to 1.9 eV a molecule (47% to 57% of the mean size). Their spread doesn't show this error, and how it's shared among the steps is unknown.", "A random 162 steps were searched again on PET-MAD alone, about three times as hard and from another seed. In rev-vdW-DF2 its top was over 0.1 eV lower (about 14% of a typical barrier) in 24, and that much higher in 11. Only 10 of the lower ones were converged saddles that lead to the products, and those were at most 0.5 eV lower.", "As a test of the program alone, VASP made r²SCAN+rVV10 single points on the same structures for 1099 steps of smaller fragments without spin. Its barriers differed from our DFT code's by a mean 0.004 eV (0.6% of their mean size), and by at most 0.03."], "outcome": "In DFT a rough band between a minimum of the reactants and one of the products showed no saddle above both, so the top is the highest minimum on it.", "top_above_the_reactants_eV": {"rev-vdW-DF2": 0.39, "r²SCAN+rVV10": 0.41, "optB88-vdW": 0.39, "RPBE": 0.33, "range": "0.08 eV, 21% of their mean size (0.02 eV without RPBE)"}, "reaction_energy_eV": {"rev-vdW-DF2": 0.36, "r²SCAN+rVV10": 0.5, "optB88-vdW": 0.37, "RPBE": 0.28, "range": "0.22 eV, 58% of their mean size (0.14 eV without RPBE)", "signs": "agree"}, "rates": {"about": "By transition-state theory, at kT/h over the highest in free energy of the top and the two sides, with no tunnelling, diffusion or count of equivalent paths. Where two fragments meet, a constant is per site, and is to be multiplied by both coverages. The adsorbate's atoms vibrate harmonically on a rigid slab, with imaginary modes and those under 50 cm⁻¹ raised to that, which understates the entropy of what is loosely bound.", "°C": [200, 300, 400], "forward": {"rev-vdW-DF2_zero_point_change_to_the_top_eV": -0.02, "rev-vdW-DF2_prefactor_over_the_top_at_300_°C_per_s": "6.5e+13", "log10_rate_constant_per_s": {"rev-vdW-DF2": [9.8, 10.6, 11.1], "r²SCAN+rVV10": [8.4, 9.3, 10.0], "optB88-vdW": [9.7, 10.5, 11.0], "RPBE": [10.4, 11.1, 11.6], "range": [2.0, 1.8, 1.6], "range_without_RPBE": [1.4, 1.3, 1.1]}}, "backward": {"rev-vdW-DF2_zero_point_change_to_the_top_eV": 0.0, "rev-vdW-DF2_prefactor_over_the_top_at_300_°C_per_s": "2.4e+13", "log10_rate_constant_per_s": {"rev-vdW-DF2": [12.9, 13.1, 13.1], "r²SCAN+rVV10": [13.0, 13.1, 13.1], "optB88-vdW": [13.0, 13.1, 13.1], "RPBE": [12.7, 12.9, 13.1], "range": [0.3, 0.2, 0.0], "range_without_RPBE": [0.1, 0.0, 0.0]}}}, "in_rev-vdW-DF2": {"apart": {"Ti(CH3)Cl2*": "Ti to 4 Al and 1 Ti; C to 1 Al; Cl to 1 Al (×2)", "Ti(CH3)Cl*": "Ti to 4 Al and 1 Ti; C to 1 Al; Cl to 1 Al", "Cl*": "Cl to 2 Al"}, "along_the_path": {"before": {"eV_against_the_top_on_the_structures_mesh": -0.39, "parting_Ti1–Cl6_Å": 2.45, "bonded": "Ti to 4 Al and 1 Ti; C to 1 Al; Cl to 1 Al (×2)"}, "top": {"eV_against_the_top_on_the_structures_mesh": 0.0, "parting_Ti1–Cl6_Å": 3.47, "bonded": "Ti to 4 Al and 1 Ti; C to 1 Al; Cl to 2 Al; Cl to 1 Al"}, "after": {"eV_against_the_top_on_the_structures_mesh": 0.0, "parting_Ti1–Cl6_Å": 3.47, "bonded": "Ti to 4 Al and 1 Ti; C to 1 Al; Cl to 2 Al; Cl to 1 Al"}}, "at_the_top": {"bonds_to_the_slab_Å": {"Ti1–Ti(s)": [2.59], "Ti1–Al(s)": [2.71, 2.74, 2.95, 2.96], "C2–Al(s)": [2.19], "Cl6–Al(s)": [2.42, 2.49], "Cl7–Al(s)": [2.5]}, "own_bonds_Å": {"Ti1–C2": 2.19, "C2–H3": 1.1, "C2–H4": 1.12, "C2–H5": 1.11, "Ti1–Cl7": 2.36}, "bader_charge_e": -1.3, "bader_charges_e": {"Ti1": 0.98, "C2": -0.74, "H3": 0.05, "H4": -0.01, "H5": 0.03, "Cl6": -0.86, "Cl7": -0.75}, "work_function_eV": {"clean": 4.3, "with_it": 4.27}, "d_band_centre_of_the_bonded_atoms_when_clean_eV": 1.23, "moment_of_the_cell_μB": 0.63, "largest_move_of_a_slab_atom_Å": 0.11, "wavenumbers_cm-1": "22i 60 69 96 117 131 162 183 196 207 283 342 413 535 597 1163 1357 1388 2790 2912 2999", "structure_Å": "Ti1 0.00 0.00 1.26; C2 1.32 -1.46 2.22; H3 1.81 -2.42 2.44; H4 0.40 -1.47 2.87; H5 2.01 -0.66 2.57; Cl6 2.61 2.15 2.05; Cl7 -1.39 1.51 2.43; Ti(s) 0.00 0.17 -1.32; Al(s) 1.33 2.31 0.00; Al(s) -1.40 -2.02 0.05; Al(s) -1.40 2.32 0.08; Al(s) 1.37 -2.02 0.10; Al(s) 4.08 2.28 0.04"}}, "notes": ["Another path has a saddle in rev-vdW-DF2, at +0.33 eV from this top.", "In r²SCAN+rVV10 the top lies below the reactants or the products, so the barrier is only the rise to the higher of those."], "doubts": ["Some of these results are doubtful; see the notes after them."], "notes_on_the_results": {"doubts": ["Ti(CH3)Cl2* has a moment in r²SCAN+rVV10 that differs from rev-vdW-DF2's by over 2 μB, so that energy may include the slab's own magnetism.", "The top has a moment in r²SCAN+rVV10 that differs from rev-vdW-DF2's by over 2 μB, so that energy may include the slab's own magnetism."]}, "run_times": ["a search for a fragment's poses with the learned potential PET-MAD (91 atoms): 384 s on 16 vCPUs (AMD EPYC).", "a search for a step's saddles with the learned potential PET-MAD (91 atoms): 817 s on 16 vCPUs (AMD EPYC).", "rev-vdW-DF2 search for a saddle and its ends in our DFT code, with the learned potential PET-MAD choosing the steps (91 atoms): 1,390 s on 16 vCPUs (AMD EPYC).", "rev-vdW-DF2 relaxation of a slab in our DFT code (84 atoms): 22 s on 16 vCPUs (AMD EPYC).", "rev-vdW-DF2 single point on a slab in our DFT code, with a search for lower electronic states, 3 runs (84 to 91 atoms): 16 to 228 s each on 16 vCPUs (AMD EPYC).", "r²SCAN+rVV10 single point on a slab in our DFT code, with a search for lower electronic states, 2 runs (84 to 91 atoms): 87 to 807 s each on 16 vCPUs (AMD EPYC).", "optB88-vdW single point on a slab in our DFT code, with a search for lower electronic states, 2 runs (84 to 91 atoms): 23 to 147 s each on 16 vCPUs (AMD EPYC).", "RPBE single point on a slab in our DFT code, with a search for lower electronic states, 2 runs (84 to 91 atoms): 21 to 363 s each on 16 vCPUs (AMD EPYC, Intel Xeon).", "searches for saddles and their ends with a learned potential, and not DFT (91 atoms): 20 s on one shared H100.", "rev-vdW-DF2 force constants of an adsorbate by finite differences in our DFT code, 2 runs (91 atoms): 443 to 807 s each on 16 vCPUs (AMD EPYC, Intel Xeon)."]}